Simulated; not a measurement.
{"formula": "Sr2Pd2Cu", "space_group": "C2/c", "property": "relaxed structure and formation energy", "method": {"name": "r²SCAN", "program": "dft", "known_error": "On alloys and other crystals with few anions or none in our tests, it missed measured formation enthalpies by 0.05 eV per atom and volumes by 1.5% on average. Its competing phases and elements may have used any of our builds. Put on one zero, their energies agreed within 0.13 meV per atom in nine of ten, but about one magnetic run in fifty ended in another state."}, "notes": ["A learned potential took the relaxation's first steps, and DFT finished it. No distortion of lower symmetry was looked for, except any that an order of spins or orbitals brings, so the crystal may be unstable against one.", "The hull is built from a list of measured and predicted phases of these elements, in the same method. Most of those were relaxed by a learned potential and then loosely by DFT, which in a few left the potential's cell as it was.", "In our tests the cohesive energies of 22 transition metals missed by 0.4 eV per atom on average, and a compound carries its elements' errors in proportion.", "The states at the Fermi level are averaged over about 0.1 eV.", "The formation energy is relative to fcc Sr (ferromagnetic in r²SCAN, unlike the real metal; the moments lower that metal by about 8 meV per Sr atom), fcc Pd (ferromagnetic in r²SCAN, unlike the real metal; the moments lower that metal by about 10 meV per Pd atom) and fcc Cu."], "structure": {"cell": {"a": 9.946, "b": 5.816, "c": 8.215, "beta": 103.21}, "sites": [["Sr", "8f", 0.1514, 0.1334, 0.1526], ["Pd", "8f", 0.1251, 0.3721, 0.5036], ["Cu", "4e", 0, 0.6227, 0.25]], "relaxed_in": "r²SCAN", "before_relaxation": {"source": "a calculated one from the Alexandria database", "space_group": "C2/c", "cell": {"a": 10.08, "b": 5.872, "c": 8.268, "beta": 103.16}, "sites": [["Sr", "8f", 0.151, 0.1338, 0.1521], ["Pd", "8f", 0.1261, 0.371, 0.5033], ["Cu", "4e", 0, 0.6266, 0.25]]}}, "values": {"formation_energy_eV_per_atom": -0.476, "energy_above_hull_meV_per_atom": 9, "cohesive_energy_eV_per_atom": 3.61, "band_gap_eV": 0.0, "states_at_fermi_level_per_eV_per_atom": 0.31, "unenhanced_sommerfeld_coefficient_mJ_per_K2_per_mol_of_atoms": 0.74, "density_g_per_cm3": 6.48, "volume_Å3_per_atom": 23.13, "magnetic_order": "none", "dimensions_of_bonding": 3, "is_polar": false, "nearest_neighbours_Å": {"Pd–Cu": 2.61, "Sr–Pd": 3.09}, "neighbours": {"Sr": "6 Pd at 3.09 to 3.26 Å, 4 Cu at 3.38 to 3.60 Å and 5 Sr at 3.66 to 3.78 Å", "Pd": "2 Cu at 2.61 Å, 2 Pd at 2.87 and 2.89 Å and 6 Sr at 3.09 to 3.26 Å", "Cu": "4 Pd at 2.61 Å and 8 Sr at 3.38 to 3.60 Å [icosahedron]"}, "lowest_mixture_of_other_formulas": [{"formula": "SrPd", "space_group": "Cmcm", "share_of_atoms": 0.714, "formation_energy_eV_per_atom": -0.606, "structure_is_from": "the Materials Project"}, {"formula": "SrCu13", "space_group": "Fm-3c", "share_of_atoms": 0.2, "formation_energy_eV_per_atom": -0.031, "structure_is_by_analogy": true}, {"formula": "Sr2Pd3Cu", "space_group": "R-3m", "share_of_atoms": 0.086, "formation_energy_eV_per_atom": -0.538, "structure_is_by_analogy": true}], "energy_above_that_mixture_meV_per_atom": 9}, "notes_on_the_results": {"notes": ["Another structure of this formula, one from Alexandria in space group Immm, lies 8 meV per atom below the crystal. That structure has a formation energy of −0.484 eV per atom and 23.2 Å³ per atom, and is listed with 5 atoms in its primitive cell. On its own mesh of k-points, that structure's gap is zero in r²SCAN.", "No lower state came from starting with parallel spins."]}, "run_times": {"relaxation_and_ground_state": ["The learned potential PET-MAD, first guess at the structure, which DFT may not use (10 atoms): 10 s on 4 vCPUs (AMD EPYC).", "r²SCAN single point, 2 runs (10 atoms): 14 s (144 k-points, light settings) and 16 s (48 k-points, spin-polarised) on 4 vCPUs (AMD EPYC).", "r²SCAN single point, 3 runs (10 atoms): from 9 s (144 k-points, spin-polarised, light settings) to 11 s (405 k-points) on 16 vCPUs (AMD EPYC), summing to 29 s.", "r²SCAN relaxation (10 atoms, 192 k-points, 4 steps): 14 s on 16 vCPUs (AMD EPYC).", "r²SCAN single point with band energies (10 atoms, 196 k-points, bands at 298 k-points): 17 s on 16 vCPUs (AMD EPYC).", "Together these used 19 vCPU-minutes."]}}